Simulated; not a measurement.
{"formula": "Zr4GeP", "space_group": "P4/mcc", "property": "surface energy and work function", "of": {"face": "(0 0 1)", "terminations": ["4 Zr, with GeP at 1.35 Å beneath it as cut", "GeP, with 4 Zr at 1.35 Å beneath it as cut"]}, "method": {"name": "r²SCAN on a slab", "program": "dft", "known_error": "In our r²SCAN tests, work functions were 0.2 eV too low on average and up to 0.7 (37 faces of 16 crystals), and five elements' mean surface energies within 21% of measurement; compounds' are untested."}, "notes": ["The surface stress is rough: in our test on one face of a metal, it went from 0.8 to 1.9 N/m with the mesh and the thickness.", "The slab's two sides differ, so its energy and stress are their means, and any pair of numbers is in the order of the terminations.", "The slab is bare and stoichiometric. A learned potential (PET-OMat) chose its cut and starting positions, from which r²SCAN relaxed it, with its middle held. A reconstruction may have been missed, and no other thickness was tried."], "structure": {"cell": {"a": 6.541, "c": 5.394}, "sites": [["Zr", "8m", 0.1644, 0.3465, 0], ["Ge", "2a", 0, 0, 0.25], ["P", "2c", 0.5, 0.5, 0.25]], "relaxed_in": "r²SCAN", "starting_structure": "a calculated one from the Alexandria database", "slab": {"atoms": 24, "thickness_A": 10.8, "surface_cell": {"a": 6.54, "b": 6.54, "gamma": 90.0}}}, "values": {"mean_surface_energy_J_per_m2": 1.93, "work_function_eV": [4.14, 4.45], "mean_tensile_surface_stress_averaged_over_directions_N_per_m": 0.9, "outer_atoms_move_out_from_slab_middle_A": [{"Zr": -0.11}, {"Ge": -0.11, "P": -0.37}]}, "ground_state": {"method": "r²SCAN", "program": "dft", "energy_above_hull_meV_per_atom": 16, "magnetic_order": "none"}, "notes_on_the_results": {"notes": ["The cut breaks 28.0 Zr–Zr (3.18 to 3.45 Å), 9.3 Zr–Ge (2.85 Å), 9.3 Zr–P (2.77 Å), 2.3 Ge–Ge (2.70 Å) and 2.3 P–P (2.70 Å) bonds per nm², for the two new faces together.", "Another cut of this face gives 1.93 J/m²."]}, "run_times": {"this_property": ["The learned potential PET-OMat, first guess at the structure, which DFT may not use (12 atoms): 9 s on 4 vCPUs (Intel Xeon).", "The learned potential PET-OMat, screening and relaxations of candidate slabs, 3 runs (at most 112 atoms): from 41 s (1 face) to 3.4 min (13 faces) on 16 vCPUs (AMD EPYC), summing to 4.9 min.", "r²SCAN relaxation in a fixed cell, 5 runs (cell with vacuum): from 23 s (24 atoms, 36 k-points, 5 steps) to 2.1 min (60 atoms, 16 k-points, 6 steps) on 16 vCPUs, summing to 4.7 min.", "r²SCAN single point, 9 runs: from 14 s (12 atoms, 1,053 k-points) to 76 s (60 atoms, 36 k-points, cell with vacuum) on 16 vCPUs, summing to 6.2 min.", "Together these used 4.2 vCPU-hours.", "These runs were for 5 cuts of its faces together."]}}